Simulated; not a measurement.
{"formula": "TbAg(C2O4)(SO4)·H2O", "space_group": "C2/m", "property": "band gap", "method": {"name": "HSE06, without phonons or spin–orbit coupling", "program": "our DFT code"}, "notes": ["Real 4f levels can lie within the gap, and absorb light below it.", "Coordinates of k are in the reciprocal axes of the conventional cell.", "The remaining notes are on the crystal's structure and ground state.", "Tb is calculated as trivalent, with its 4f electrons held in the core, so their moment and levels are left out. Its PAW file is pslibrary's, regenerated with an added f projector that was set by agreement with VASP."], "structure": {"cell": {"a": 13.526, "b": 6.876, "c": 9.011, "beta": 116.12}, "sites": [["Ag", "4i", 0.0818, 0, 0.1665], ["Tb", "4i", 0.2444, 0, 0.7623], ["H", "4i", 0.3053, 0, 0.4813], ["H", "4i", 0.4179, 0, 0.6416], ["C", "4g", 0, 0.39, 0], ["C", "4i", 0.0182, 0, 0.4305], ["S", "4i", 0.3283, 0, 0.2031], ["O", "4i", 0.0557, 0, 0.7154], ["O", "4i", 0.1198, 0, 0.4723], ["O", "4i", 0.2561, 0, 0.0229], ["O", "4i", 0.3378, 0, 0.6006], ["O", "4i", 0.4441, 0, 0.238], ["O", "8j", 0.0896, 0.3083, 0.0892], ["O", "8j", 0.1986, 0.3274, 0.7217]], "relaxed_in": "r²SCAN+rVV10", "starting_structure": "a calculated one from the Materials Project"}, "values": {"band_gap_eV": 4.63, "gap_type": "indirect", "valence_top_at": "Γ", "conduction_bottom_at": "zone-boundary point k = (0.5, 0.5, −0.5)", "least_direct_gap_eV": 4.67, "least_direct_gap_at": "zone-boundary point k = (0.5, 0.5, −0.5)"}, "ground_state": {"method": "r²SCAN+rVV10", "program": "our DFT code", "energy_above_hull_meV_per_atom": 54, "band_gap_eV": 3.24, "magnetic_order_without_4f_moments": "none"}, "notes_on_the_results": {"notes": ["The remaining notes are on the crystal's structure and ground state.", "Tb's filled 4f level can really lie above the anions' bands, and narrow the gap greatly. Tb₂O₃'s measured optical gap is 3.8 eV (quoted by Gillen et al., arXiv:1208.0503), while in our test HSE06 gave 5.1 with Tb's 4f shell frozen."], "on_the_method": {"known_error": "In our tests on crystals other than halides to which it gave 4 to 6 eV, HSE06 missed 14 measured band gaps by 0.4 eV on average, nearly always too narrow, and 28 edges of absorption by as much, either way."}}, "run_times": {"this_property": ["Our DFT code, HSE06 single point with band energies (32 atoms, 16 k-points, bands at 4 k-points): 2.2 min on 16 vCPUs (AMD EPYC)."]}}